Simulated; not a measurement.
{"formula": "Tl2PdPt3S6", "space_group": "P-3m1", "property": "electric field gradients and quadrupole couplings", "method": {"name": "r²SCAN", "program": "dft", "known_error": "In our tests on 74 crystals, 83 quadrupole couplings of various elements lay typically 10% from the measured ones, and within 25% four times in five, though small ones can be far off."}, "notes": ["The gradients are for atoms at rest. Vzz is the tensor's principal value of largest size. A coupling is the size of eQVzz/h, for the isotope's tabulated quadrupole moment Q (Stone, IAEA, INDC(NDS)-0833, 2021).", "Spin–orbit coupling is left out, which can move the gradients at and beside Tl and Pt. In our tests it moved some heavy elements' by next to nothing, and Bi's in Bi₂Se₃ by over half.", "We haven't compared a gradient at Tl with measurement, so the known error doesn't cover it."], "caution": "Some of these results are doubtful; see the notes after them.", "values": {"sites": {"Tl": {"Vzz_1e21_V_per_m2": -20.0, "asymmetry": 0.0}, "Pd": {"Vzz_1e21_V_per_m2": null}, "Pt": {"Vzz_1e21_V_per_m2": null}, "S": {"Vzz_1e21_V_per_m2": -5.4, "asymmetry": 0.21, "Vzz_axis": "at 53° to its shortest bond (to Pt)", "isotope": "33S", "quadrupole_coupling_size_MHz": 9.06, "highest_NQR_line_MHz": 4.57}}}, "structure": {"cell": {"a": 7.149, "c": 5.915}, "sites": [["Tl", "2d", "1/3", "2/3", 0.3795], ["Pd", "1a", 0, 0, 0], ["Pt", "3e", 0.5, 0, 0], ["S", "6i", 0.1706, 0.8294, 0.802]], "relaxed_in": "r²SCAN", "starting_structure": "a calculated one from the Open Quantum Materials Database"}, "ground_state": {"method": "r²SCAN", "program": "dft", "energy_above_hull_meV_per_atom": 25, "magnetic_order": "none"}, "notes_on_the_results": {"notes": ["In 10²¹ V/m², Vzz comes out as +2.13 (asymmetry 0.00) at Pd and +21.0 (asymmetry 0.27) at Pt. That isn't given as a value, since it's what is left of large parts that cancel, on which our codes have disagreed.", "By Löwdin's projections, S's p orbital along the axis of Vzz holds 1.57 electrons, and the two across it 1.44 each on average. These counts move charge from anions to cations, so they compare only between sites with like neighbours, and to about 0.03 electron. In our tests an imbalance of under 0.2 electron followed the gradient poorly.", "The remaining notes are on the crystal's structure and ground state.", "Without spin–orbit coupling, a narrow gap in r²SCAN of a compound of Sb, Te, Hg or Tl can be too wide as well as too narrow."]}, "run_times": {"this_property": ["r²SCAN single point with electric field gradients (12 atoms, 189 k-points): 17 s on 4 vCPUs (Intel Xeon).", "r²SCAN single point (12 atoms, 189 k-points): 29 s on 4 vCPUs (Intel Xeon).", "Together these used 3.1 vCPU-minutes."]}}